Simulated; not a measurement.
{"material": "amorphous SiO₂/largely crystalline HfO₂ with an oxide layer of Ca, at 3.6×10¹⁴ cations/cm²", "family": "thinner and thicker dipole layers between amorphous silica and largely crystalline hafnia", "design": {"dopant": "Ca", "codopant": null, "share": 50, "cations": 4}, "added_cations_1e14_per_cm2": {"Ca": 3.63}, "method": "Learned potentials made this structure. NEP89 quenched the two films, and PET-MAD relaxed them, and then, with every mass set to 25 u, melted the middle of the stack at 5000 K, held it at 3200 K for 4.5 ps, cooled it to 1400 K in 9 ps and then to 100 K, and relaxed it. r²SCAN at 500 eV (PAW, Γ point, dipole correction) then relaxed it for up to 12 steps, towards 0.12 eV/Å. Atoms tagged 0 stayed where the potentials put them, and those tagged 2 moved as one body. The undoped stacks' and crystalline oxides' values were calculated beforehand in the DFT code, with the same PAW files. A threshold shift is the vacuum step of a blank, which is the same stack with a layer of HfO₂, less this stack's. The blank's layer has as many cations as this one. What HSE06 adds to the blank is taken from a blank with eight. No cell was tested for whether bonds still join the silica to the hafnia.", "check_against_measurements": "At this dose the method failed its check. With La, Al and Y, mean shifts from the blank were 0.165 V off, where predicting no shift gives 0.166, though the three came out in the measured order. From the stack with no layer, which wasn't the check's zero, they were 0.05 V off. The measured values were interpolated or scaled from other doses, and the other elements and quantities are unchecked at this one. No measured shift was compared for Ca.", "limits": "There is no silicon channel, gate metal or fixed charge, and the layer was put at the interface by hand. The potentials have no explicit long-range electrostatics. PET-MAD's energies favour large dipoles more than r²SCAN's do, so it probably exaggerates differences between layers. The slab's free faces can set its gap. The melt's height is fixed by an assumed volume for each oxide, which the added thickness mostly repeats.", "note": "This is one small glass. Its step scatters from glass to glass by 0.6 to 1.2 V, depending on the layer, so only the mean of many is a prediction. A state's shares are as the DFT code divides it among the atoms, and another division would give other shares.", "zero_of_the_shifts": "The blank only adds HfO₂ to HfO₂, which should shift nothing, yet its vacuum step lies 0.21 ± 0.05 V from that of the stack with no layer, for an unknown cause. So the zero of these shifts is unsure by about that much, and those from the blank were mostly more negative than the measured ones.", "threshold_shift_of_all_cells_V": {"mean": -0.455, "standard_error": 0.08, "cells": 128, "mean_from_the_stack_with_no_layer": -0.241}, "r2SCAN": {"vacuum_step_hafnia_less_silica_eV": -1.284, "slab_gap_eV": 3.961, "highest_filled_state_shares": {"O": 0.95, "Si": 0.04, "Hf": 0.0, "Ca": 0.02}, "lowest_empty_state_shares": {"O": 0.4, "Si": 0.0, "Hf": 0.59, "Ca": 0.0}, "threshold_shift_V": -0.796, "largest_force_left_eV_per_angstrom": 0.108, "dopants": {"Ca": {"effective_coordination_number": 4.58, "oxygen_bond_angstrom": 2.34, "share_of_its_oxygens_on_Si": 0.83, "share_of_its_oxygens_on_Hf": 0.39}}, "Si_O_Si_bridges": 40, "oxygens_on_one_Si": 16, "O_O_bonds": 0}, "structure_from_the_learned_potentials": {"cell_angstrom": [10.5, 10.5, 28.0], "elements": "O O O O O Si O Si O O O O Si O Si O Si O Si O O O O Si O Si Si Si O Si O O O Si O Si Si O Si Si O O Si O O Si O Si O O O O O O O Si Si O O O O Si O O O O O O Si O O Si O Hf O O O O Hf Hf O O Hf O O Hf O O Hf O Hf O O O O O Hf O Hf O O O O O O O Hf O O O Hf Hf Hf O O Hf O Hf Hf O O O Hf Hf Hf O O O O O O Hf Hf Hf O O Hf O O O O O O Hf O Ca Ca O O O Ca Ca", "tags": "00010111010101100110000000010110111000000010110111001100010111111011110112222121121122112121222212112222122121122112121222111122211211121111121211111111", "positions_angstrom": [[1.98, 3.914, 8.207], [7.871, 2.614, 8.325], [5.545, 5.747, 6.829], [3.853, 7.272, 9.08], [4.013, 0.08, 6.249], [9.897, 9.976, 14.982], [5.935, 5.74, 10.388], [3.068, 5.025, 12.356], [9.98, 6.447, 5.448], [10.032, 4.522, 12.67], [4.756, 4.007, 8.597], [5.746, 3.23, 11.0], [0.583, 4.335, 8.937], [5.51, 8.691, 10.75], [4.298, 9.285, 11.724], [0.914, 9.46, 9.187], [7.845, 2.907, 6.71], [4.596, 2.083, 14.376], [2.055, 0.056, 9.85], [8.814, 4.104, 6.189], [8.344, 1.584, 5.875], [6.611, 7.559, 8.506], [1.002, 4.284, 5.794], [5.262, 9.753, 6.865], [1.362, 9.98, 6.673], [8.335, 0.04, 6.397], [10.143, 5.045, 6.288], [5.426, 0.932, 13.646], [5.351, 8.254, 6.242], [8.885, 2.094, 15.938], [0.252, 10.218, 13.685], [2.798, 0.661, 8.501], [8.974, 8.592, 14.834], [6.997, 2.846, 11.941], [6.566, 7.449, 13.081], [9.176, 7.733, 6.086], [5.084, 4.227, 7.027], [10.095, 8.07, 7.383], [2.203, 3.553, 6.619], [0.196, 9.522, 7.738], [6.27, 3.27, 6.459], [4.989, 9.603, 8.452], [8.828, 4.363, 13.832], [9.394, 0.018, 7.652], [8.225, 2.312, 10.955], [5.024, 4.479, 10.159], [2.123, 1.965, 6.314], [5.033, 6.966, 13.518], [6.71, 1.591, 12.898], [7.504, 4.093, 12.909], [6.756, 10.362, 6.736], [8.835, 9.25, 5.468], [2.024, 6.252, 12.348], [4.56, 0.192, 12.443], [10.26, 2.956, 9.11], [2.582, 0.539, 6.902], [6.294, 7.138, 6.959], [2.984, 9.431, 10.738], [7.734, 7.048, 6.278], [4.066, 8.127, 12.856], [8.728, 4.668, 10.228], [9.872, 5.33, 11.238], [9.597, 6.85, 11.558], [2.576, 3.681, 13.101], [1.494, 1.11, 10.845], [10.331, 5.324, 7.89], [3.534, 4.71, 10.824], [0.749, 5.137, 10.325], [8.717, 3.092, 9.63], [1.797, 5.261, 15.355], [3.7, 4.014, 6.211], [5.138, 8.166, 9.204], [8.749, 0.603, 15.337], [1.831, 7.29, 21.025], [5.329, 0.608, 22.552], [0.081, 0.921, 20.726], [5.328, 3.415, 22.49], [0.217, 7.439, 16.698], [8.832, 2.04, 21.02], [3.172, 3.357, 15.056], [6.01, 10.188, 14.546], [1.829, 0.608, 22.548], [3.736, 3.487, 18.368], [5.349, 9.856, 18.102], [5.333, 8.668, 22.498], [5.332, 7.292, 21.029], [0.334, 9.996, 16.354], [1.709, 7.547, 18.916], [3.582, 9.956, 22.124], [1.995, 4.637, 18.424], [0.083, 9.958, 22.122], [8.882, 5.686, 14.779], [3.581, 0.922, 20.732], [8.832, 5.855, 22.55], [5.326, 5.854, 22.552], [7.085, 8.7, 20.547], [1.604, 1.145, 16.909], [0.081, 6.174, 20.73], [6.957, 8.517, 14.801], [5.334, 7.11, 15.123], [1.83, 5.854, 22.546], [3.581, 6.175, 20.73], [1.827, 3.415, 22.485], [7.08, 6.176, 20.737], [1.674, 2.135, 18.811], [3.574, 3.444, 20.535], [0.078, 4.704, 22.115], [5.442, 7.438, 18.884], [0.081, 8.695, 20.544], [5.288, 4.782, 18.69], [0.119, 3.478, 18.495], [3.577, 4.704, 22.116], [5.33, 2.04, 21.023], [10.266, 2.177, 16.903], [10.149, 5.062, 17.439], [7.082, 9.958, 22.128], [3.347, 2.206, 16.874], [1.83, 2.039, 21.016], [7.124, 9.001, 18.48], [1.834, 8.666, 22.494], [8.83, 3.416, 22.489], [0.076, 3.446, 20.532], [1.791, 6.127, 17.113], [5.36, 6.18, 17.196], [0.118, 8.861, 18.238], [7.127, 7.852, 16.744], [7.079, 3.449, 20.537], [7.081, 0.925, 20.739], [8.833, 8.667, 22.502], [4.125, 4.626, 16.522], [2.08, 9.991, 18.08], [7.079, 4.705, 22.121], [6.951, 3.443, 18.385], [3.687, 8.804, 18.451], [7.266, 5.24, 17.266], [8.836, 0.609, 22.549], [8.854, 6.418, 16.853], [5.379, 2.262, 18.893], [8.793, 2.751, 18.996], [7.553, 2.559, 16.672], [8.864, 9.934, 18.364], [3.59, 8.698, 20.542], [8.887, 7.405, 18.733], [8.832, 7.294, 21.03], [9.249, 3.033, 14.638], [2.035, 7.21, 10.256], [7.399, 7.127, 10.93], [1.735, 1.945, 15.047], [4.431, 5.508, 13.208], [3.527, 7.288, 17.104], [0.476, 6.684, 13.904], [1.018, 1.697, 12.888]]}, "structure_after_r2SCAN": {"cell_angstrom": [10.5, 10.5, 28.0], "elements": "O O O O O Si O Si O O O O Si O Si O Si O Si O O O O Si O Si Si Si O Si O O O Si O Si Si O Si Si O O Si O O Si O Si O O O O O O O Si Si O O O O Si O O O O O O Si O O Si O Hf O O O O Hf Hf O O Hf O O Hf O O Hf O Hf O O O O O Hf O Hf O O O O O O O Hf O O O Hf Hf Hf O O Hf O Hf Hf O O O Hf Hf Hf O O O O O O Hf Hf Hf O O Hf O O O O O O Hf O Ca Ca O O O Ca Ca", "tags": "00010111010101100110000000010110111000000010110111001100010111111011110112222121121122112121222212112222122121122112121222111122211211121111121211111111", "positions_angstrom": [[1.98, 3.914, 8.207], [7.871, 2.614, 8.325], [5.545, 5.747, 6.829], [3.861, 7.256, 9.04], [4.013, 0.08, 6.249], [9.876, 9.755, 14.723], [5.905, 5.702, 10.412], [3.0, 4.918, 12.307], [9.98, 6.447, 5.448], [9.989, 4.342, 12.574], [4.756, 4.007, 8.597], [5.697, 3.158, 10.962], [0.583, 4.335, 8.937], [5.513, 8.655, 10.722], [4.271, 9.197, 11.673], [0.914, 9.46, 9.187], [7.845, 2.907, 6.71], [4.626, 1.97, 14.26], [2.056, 0.038, 9.836], [8.814, 4.104, 6.189], [8.344, 1.584, 5.875], [6.611, 7.559, 8.506], [1.002, 4.284, 5.794], [5.262, 9.753, 6.865], [1.362, 9.98, 6.673], [8.335, 0.04, 6.397], [10.143, 5.045, 6.288], [5.434, 0.792, 13.56], [5.351, 8.254, 6.242], [8.852, 1.825, 15.732], [0.203, 10.082, 13.43], [2.798, 0.661, 8.501], [8.981, 8.368, 14.53], [6.95, 2.728, 11.873], [6.536, 7.308, 12.954], [9.176, 7.733, 6.086], [5.084, 4.227, 7.027], [10.095, 8.07, 7.383], [2.203, 3.553, 6.619], [0.196, 9.522, 7.738], [6.27, 3.27, 6.459], [4.989, 9.603, 8.452], [8.797, 4.156, 13.732], [9.394, 0.018, 7.652], [8.226, 2.269, 10.916], [4.999, 4.444, 10.158], [2.123, 1.965, 6.314], [5.009, 6.826, 13.4], [6.709, 1.42, 12.771], [7.431, 3.948, 12.877], [6.756, 10.362, 6.736], [8.835, 9.25, 5.468], [1.962, 6.146, 12.352], [4.513, 0.091, 12.396], [10.26, 2.956, 9.11], [2.582, 0.539, 6.902], [6.294, 7.138, 6.959], [2.969, 9.383, 10.69], [7.734, 7.048, 6.278], [4.032, 7.987, 12.745], [8.693, 4.661, 10.191], [9.843, 5.269, 11.226], [9.551, 6.759, 11.64], [2.526, 3.528, 12.966], [1.478, 1.099, 10.804], [10.331, 5.324, 7.89], [3.487, 4.688, 10.765], [0.721, 5.141, 10.317], [8.716, 3.084, 9.615], [1.71, 4.993, 15.225], [3.7, 4.014, 6.211], [5.133, 8.159, 9.182], [8.7, 0.34, 15.126], [1.783, 6.97, 20.813], [5.281, 0.287, 22.341], [0.033, 0.6, 20.514], [5.28, 3.094, 22.279], [0.13, 7.173, 16.498], [8.784, 1.72, 20.808], [3.1, 3.133, 14.893], [5.998, 10.031, 14.443], [1.781, 0.287, 22.336], [3.694, 3.178, 18.173], [5.311, 9.548, 17.905], [5.285, 8.347, 22.287], [5.284, 6.971, 20.818], [0.309, 9.724, 16.095], [1.642, 7.242, 18.712], [3.534, 9.635, 21.912], [1.946, 4.301, 18.241], [0.035, 9.637, 21.91], [8.847, 5.45, 14.7], [3.533, 0.601, 20.521], [8.784, 5.534, 22.338], [5.278, 5.533, 22.341], [7.037, 8.379, 20.336], [1.574, 0.852, 16.693], [0.033, 5.853, 20.519], [6.966, 8.357, 14.655], [5.324, 6.962, 15.002], [1.782, 5.533, 22.334], [3.533, 5.854, 20.518], [1.779, 3.094, 22.274], [7.032, 5.855, 20.526], [1.613, 1.798, 18.601], [3.526, 3.123, 20.324], [0.03, 4.383, 21.903], [5.397, 7.136, 18.669], [0.033, 8.374, 20.333], [5.226, 4.481, 18.513], [0.068, 3.154, 18.301], [3.529, 4.384, 21.905], [5.282, 1.719, 20.812], [10.225, 1.892, 16.688], [10.097, 4.807, 17.363], [7.034, 9.637, 21.917], [3.308, 1.905, 16.679], [1.782, 1.719, 20.805], [7.101, 8.721, 18.293], [1.786, 8.345, 22.282], [8.782, 3.095, 22.277], [0.028, 3.125, 20.32], [1.688, 5.828, 16.984], [5.28, 5.874, 17.006], [0.091, 8.594, 18.026], [7.185, 7.628, 16.548], [7.031, 3.128, 20.326], [7.033, 0.604, 20.527], [8.785, 8.346, 22.29], [4.08, 4.338, 16.344], [2.04, 9.667, 17.851], [7.031, 4.384, 21.91], [6.901, 3.143, 18.18], [3.658, 8.497, 18.244], [7.191, 4.954, 17.085], [8.788, 0.288, 22.338], [8.779, 6.13, 16.742], [5.345, 1.954, 18.675], [8.738, 2.421, 18.784], [7.515, 2.3, 16.447], [8.843, 9.648, 18.144], [3.542, 8.377, 20.331], [8.806, 7.12, 18.586], [8.784, 6.973, 20.818], [9.244, 2.781, 14.45], [2.092, 7.151, 10.281], [7.421, 7.078, 10.836], [1.681, 1.709, 14.858], [4.38, 5.371, 13.142], [3.455, 6.968, 16.926], [0.359, 6.589, 13.868], [0.803, 1.655, 12.77]]}, "run_times": ["melt and quench of 2 cells with the learned potential PET-MAD, 64 runs (152 atoms): 1,801 to 5,402 s each on 4 vCPUs (AMD EPYC, Intel Xeon).", "r²SCAN relaxation, 128 runs (152 atoms): 85 to 883 s each on 16 vCPUs (AMD EPYC, Intel Xeon).", "HSE06 single point, 4 runs (152 atoms): 352 to 643 s each on 16 vCPUs (AMD EPYC, Intel Xeon)."]}